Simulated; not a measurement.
{"formula": "In12Bi3Sb", "space_group": "P4/mmm", "property": "Bader charges", "method": {"name": "r²SCAN+rVV10, with Bader's analysis of the density", "program": "our DFT code", "known_error": "In our tests on over 100 crystals, our DFT code's and VASP's mean charges of an element differed by 0.01 e in the median, and by about 0.3 e at most, in perchlorates, where our DFT code's match a calculation with all the electrons."}, "notes": ["Sites are numbered by element in the order of the structure's list, and are given only where an element's atoms differ by 0.05 e or more.", "A Bader charge is not an oxidation state: in a salt it's usually smaller, and in an alloy it also counts how the atoms share the space.", "Our own script averages the atoms' charges, and gives any maximum of the density on a bond between two like atoms of a non-metal or metalloid to those atoms.", "Electrons between the atoms, as in an electride, count as an atom's unless the density has a maximum there.", "The values leave out spin–orbit coupling."], "caution": "The crystal's structure or ground state is in some doubt; see the notes after the results.", "structure": {"cell": {"a": 4.644, "c": 20.351}, "sites": [["In", "1a", 0, 0, 0], ["In", "1b", 0, 0, 0.5], ["In", "2g", 0, 0, 0.252], ["In", "4i", 0, 0.5, 0.126], ["In", "4i", 0, 0.5, 0.3788], ["Bi", "1c", 0.5, 0.5, 0], ["Bi", "2h", 0.5, 0.5, 0.252], ["Sb", "1d", 0.5, 0.5, 0.5]], "relaxed_in": "r²SCAN+rVV10", "starting_structure": "a calculated one from the Alexandria database"}, "values": {"mean_charges_e": {"In": 0.12, "Bi": -0.29, "Sb": -0.52}, "charges_of_unlike_sites_e": {"In1": 0.13, "In2": 0.19, "In3": 0.14, "In4": 0.08, "In5": 0.12}, "mean_basin_volumes_Å3": {"In": 25.9, "Bi": 32.2, "Sb": 31.5}}, "ground_state": {"method": "r²SCAN+rVV10", "program": "our DFT code", "energy_above_hull_meV_per_atom": 82, "magnetic_order": "none"}, "notes_on_the_results": {"notes": ["The remaining notes are on the crystal's structure and ground state.", "Started from a learned potential's guess instead, DFT relaxes the crystal into another form, with space group P4/mmm and 27.30 Å³ per atom, which is 6 meV per atom lower, and which the energy above the hull doesn't count."]}, "run_times": {"this_property": ["Our DFT code, r²SCAN+rVV10 single point with Bader charges (16 atoms, 484 k-points): 36 s on 16 vCPUs (Intel Xeon)."]}}